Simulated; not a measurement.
{"conductor": "Mo (bcc)", "space_group": "Im-3m (229)", "shape": "a free-standing (110) film", "atoms_in_the_bare_cut's_repeat": "Mo13", "cover_on_the_upper_face": "F", "nominal_thickness_nm_at_r²SCAN's_lattice": 2.9, "series": ["The (110) films of Mo (bcc), with F on the upper face", "Covers on the 2.90 nm (110) film of Mo (bcc)"], "about": "The ballistic conductance counts the channels that are open along the current, with the atoms at rest. It's the most that this perfect periodic structure could pass, with ideal contacts, and isn't a resistivity: a real line conducts far less once it's longer than a mean free path, and roughness can scatter its surface's states most.", "method": "Plane-wave PAW DFT in VASP, in r²SCAN, PBEsol and RPBE, at 450 eV, with the datasets F and Mo_pv, about 13 Å of vacuum and no dipole correction. The structure is r²SCAN's, and in PBEsol and RPBE it's scaled evenly to that method's own bulk volume, without being relaxed again. The self-consistent run, which gives the work function, has a Gaussian smearing of 0.06 eV, and k-points that span 60 Å or more. In its fixed potential we took the bands and their slopes at 330 k-points in r²SCAN. Our own script then continued each level linearly across its cell of that mesh, found the chemical potential at 300 K, and averaged the number of open channels over the electrons' energies. The bulk's values are calculated likewise, along the same direction. The nominal thickness is that of a layer that holds the conductor's atoms at the bulk's mean volume for an atom. The adsorption energy is over the bare film and half of a molecule of F2, at 0 K and with no zero-point energy, so a negative one binds. 1 fΩ m² is 10⁻¹⁵ Ω m², and one quantum is 77.5 µS.", "structure_found_by": "It's a flat cut through the crystal. It keeps r²SCAN's bulk lattice along its plane, in the shortest repeat. PBEsol relaxed all its atoms, both as cut and from a shaken start with no symmetry. The shaken one ended no lower, to within 6 meV, so r²SCAN then relaxed the other. Longer repeats and other packings weren't searched, so it needn't be the lowest form, and a real film might reconstruct or break up. One F atom in each 2 of those repeats was then set on the upper face at 6 places in turn, and the whole film was shaken and relaxed in PBEsol. Those ended up to 0.42 eV apart, and r²SCAN relaxed the lowest, in any symmetry that it nearly had and that cost it no energy. Other coverages, other orders and starts beneath the face weren't tried. The cover has one atom in every 2 repeats of the bare film, or 7.1 per nm². It's perfectly ordered, so it changes the bands but scatters nothing. Its atoms lie 3.2 Å apart, in rows that are 4.5 Å apart and run at 55° to [1-1-1] and 0° to [001]. r²SCAN's relaxation has 0.1 eV of smearing, and k-points that span 40 Å or more. With those it also tried a start with parallel moments and one with mixed signs. No moment of 0.1 μB stayed that lowers the cell by 3 meV, so the final runs start with no spin.", "tests": "Our sums gave free electrons' exact conductance within 1% in one, two and three dimensions, but they can miscount at a node or a small gap, usually upwards, unless the mesh there is very fine. Several metals' bulk conductances are within about 1% of those that a second code, our DFT code, gave by another method, and CoSi's and CuAl2's within 3%. A finer mesh moved most tested bulks' by at most about 1%. In seven films, of Cu, Ru, Mo, NiAl, MoP, CoSi and NbAs, a cutoff of 600 eV, 5 Å more vacuum, denser k-points or a finer mesh for the bands moved r²SCAN's conductance by at most 1.1%, its excess energy by 0.4% and its work function by 0.03 eV (0.7%). ", "lab_check": "The conductance hasn't been checked against measurements. The work functions missed our check, on 24 clean faces of ten elements, in films of 1.5 nm or more, against Derry, Kern and Worth's recommended values (as arXiv:1902.07811 quotes them). On average r²SCAN's were 0.28 eV (5.9%) off, PBEsol's 0.20 eV (4.2%) and RPBE's 0.41 eV (8.7%), mostly too low, where our mark was 5%. Their changes between faces were 38 to 43% off, against a mark of 35%, though about 89% had the right sign.", "results": {"r²SCAN": {"ballistic_conductance_along": {"[1-1-1]": {"in_quanta_of_2e2_over_h_per_nm_of_width": 39.0, "per_area_of_the_cross_section_per_fOhm_m2": 1.04, "the_bulk's_per_fOhm_m2": 1.2, "over_the_bulk's": 0.867, "over_the_bare_film's": 0.842, "quanta_with_the_chemical_potential_shifted_by_eV": {"-0.2": 37.9, "-0.1": 38.8, "+0.1": 39.3, "+0.2": 41.5}, "conductivity_over_the_bulk's_if_all_states_had_one_lifetime": 0.684}, "[001]": {"in_quanta_of_2e2_over_h_per_nm_of_width": 38.9, "per_area_of_the_cross_section_per_fOhm_m2": 1.04, "the_bulk's_per_fOhm_m2": 1.23, "over_the_bulk's": 0.845, "over_the_bare_film's": 0.816, "quanta_with_the_chemical_potential_shifted_by_eV": {"-0.2": 38.0, "-0.1": 39.2, "+0.1": 39.0, "+0.2": 40.0}, "conductivity_over_the_bulk's_if_all_states_had_one_lifetime": 0.699}}, "density_of_states_at_the_chemical_potential_per_eV_and_atom_of_the_conductor": 0.605, "the_bulk's_density_of_states": 0.543, "mean_of_the_two_faces'_work_functions_eV": 4.87, "adsorption_energy_eV_per_atom": -4.31}, "PBEsol": {"lengths_scaled_by": 0.992, "ballistic_conductance_along": {"[1-1-1]": {"in_quanta_of_2e2_over_h_per_nm_of_width": 41.2, "per_area_of_the_cross_section_per_fOhm_m2": 1.11, "the_bulk's_per_fOhm_m2": 1.29, "over_the_bulk's": 0.86, "over_the_bare_film's": 0.838, "quanta_with_the_chemical_potential_shifted_by_eV": {"-0.2": 40.1, "-0.1": 40.5, "+0.1": 42.2, "+0.2": 45.3}, "conductivity_over_the_bulk's_if_all_states_had_one_lifetime": 0.677}, "[001]": {"in_quanta_of_2e2_over_h_per_nm_of_width": 40.6, "per_area_of_the_cross_section_per_fOhm_m2": 1.09, "the_bulk's_per_fOhm_m2": 1.31, "over_the_bulk's": 0.833, "over_the_bare_film's": 0.817, "quanta_with_the_chemical_potential_shifted_by_eV": {"-0.2": 39.4, "-0.1": 40.1, "+0.1": 41.6, "+0.2": 44.1}, "conductivity_over_the_bulk's_if_all_states_had_one_lifetime": 0.687}}, "density_of_states_at_the_chemical_potential_per_eV_and_atom_of_the_conductor": 0.645, "the_bulk's_density_of_states": 0.584, "mean_of_the_two_faces'_work_functions_eV": 4.91, "adsorption_energy_eV_per_atom": -4.07}, "RPBE": {"lengths_scaled_by": 1.0062, "ballistic_conductance_along": {"[1-1-1]": {"in_quanta_of_2e2_over_h_per_nm_of_width": 39.7, "per_area_of_the_cross_section_per_fOhm_m2": 1.05, "the_bulk's_per_fOhm_m2": 1.22, "over_the_bulk's": 0.863, "over_the_bare_film's": 0.837, "quanta_with_the_chemical_potential_shifted_by_eV": {"-0.2": 38.5, "-0.1": 39.2, "+0.1": 40.7, "+0.2": 43.4}, "conductivity_over_the_bulk's_if_all_states_had_one_lifetime": 0.678}, "[001]": {"in_quanta_of_2e2_over_h_per_nm_of_width": 39.0, "per_area_of_the_cross_section_per_fOhm_m2": 1.04, "the_bulk's_per_fOhm_m2": 1.25, "over_the_bulk's": 0.831, "over_the_bare_film's": 0.813, "quanta_with_the_chemical_potential_shifted_by_eV": {"-0.2": 38.4, "-0.1": 39.2, "+0.1": 40.1, "+0.2": 42.1}, "conductivity_over_the_bulk's_if_all_states_had_one_lifetime": 0.691}}, "density_of_states_at_the_chemical_potential_per_eV_and_atom_of_the_conductor": 0.666, "the_bulk's_density_of_states": 0.602, "mean_of_the_two_faces'_work_functions_eV": 4.7, "adsorption_energy_eV_per_atom": -3.8}}, "agreement_on_the_conductance_per_area": {"[1-1-1]": {"range_across_methods_as_percent_of_their_mean": 6, "it_is": "below the bulk's in every method"}, "[001]": {"range_across_methods_as_percent_of_their_mean": 5, "it_is": "below the bulk's in every method"}}, "inside_the_film": {"about": "In r²SCAN. The shares of the conductance along [1-1-1] weigh each state by its projections on the atoms' spheres, which favour d orbitals.", "layers": 13, "spacings_of_the_top_layers_in_the_bulk_and_here_A": [[2.23, 2.183], [2.23, 2.245], [2.23, 2.233]], "the_cover": {"atoms_per_nm2": 7.1, "height_over_the_conductor's_highest_atom_A": 1.53, "bonds_within_1.25_times_its_shortest_A": {"Mo": [2.1, 2.14]}, "percent_of_the_conductance": 0.4}, "percent_of_the_conductance_by_layer_from_the_top": [["Mo2", 9.0], ["Mo2", 6.1], ["Mo2", 6.7], ["Mo2", 6.9], ["Mo2", 7.3], ["Mo2", 7.5], ["Mo2", 7.4], ["Mo2", 7.5], ["Mo2", 7.2], ["Mo2", 7.3], ["Mo2", 7.2], ["Mo2", 6.6], ["Mo2", 12.9]], "surface_states": {"about": "States with over three quarters of their weight within 5 Å of the outermost atoms. We haven't tested which of them are topological.", "percent_of_the_conductance": 12, "percent_of_the_atoms_that_lie_there": 41}}, "structure_in_r²SCAN": {"repeat_A": [[1.821, 2.5753, 0.0], [-3.642, 2.5753, 0.0]], "currents'_directions": {"[1-1-1]": [1.0, 0.0, 0.0], "[001]": [0.577, 0.816, 0.0]}, "atoms_A": [["Mo", 0.01, -0.001, 7.613], ["Mo", 0.92, 1.287, 9.738], ["Mo", 0.01, -0.002, 11.983], ["Mo", 0.919, 1.284, 14.218], ["Mo", 0.009, -0.005, 16.446], ["Mo", 0.918, 1.279, 18.677], ["Mo", 0.009, -0.01, 20.908], ["Mo", 0.918, 1.275, 23.14], ["Mo", 0.011, -0.015, 25.371], ["Mo", 0.914, 1.272, 27.601], ["Mo", 0.016, -0.015, 29.836], ["Mo", 0.917, 1.294, 32.076], ["Mo", 0.155, -0.025, 34.247], ["Mo", -0.901, 2.576, 7.614], ["Mo", 0.009, 3.861, 9.738], ["Mo", -0.902, 2.573, 11.983], ["Mo", 0.01, 3.859, 14.217], ["Mo", -0.902, 2.57, 16.446], ["Mo", 0.009, 3.856, 18.677], ["Mo", -0.903, 2.565, 20.908], ["Mo", 0.01, 3.852, 23.139], ["Mo", -0.905, 2.561, 25.372], ["Mo", 0.015, 3.848, 27.602], ["Mo", -0.909, 2.557, 29.833], ["Mo", 0.012, 3.829, 32.083], ["Mo", -1.085, 2.567, 34.277], ["F", -0.62, 1.148, 35.804]]}, "run_times": ["r²SCAN relaxation of a bulk crystal, in VASP, 2 runs (1 atoms): 13 to 24 s each on 16 vCPUs (AMD EPYC).", "r²SCAN bands of a bulk crystal, in VASP (1 atoms): 185 s on 16 vCPUs (AMD EPYC).", "PBEsol relaxation of a bulk crystal, in VASP, 2 runs (1 atoms): 6 to 12 s each on 16 vCPUs (AMD EPYC).", "PBEsol bands of a bulk crystal, in VASP (1 atoms): 104 s on 16 vCPUs (AMD EPYC).", "RPBE relaxation of a bulk crystal, in VASP, 2 runs (1 atoms): 9 to 10 s each on 16 vCPUs (AMD EPYC).", "RPBE bands of a bulk crystal, in VASP (1 atoms): 79 s on 16 vCPUs (AMD EPYC).", "PBEsol relaxation of a film, in VASP, 2 runs (13 atoms): 993 to 2,656 s each on 16 vCPUs (AMD EPYC).", "r²SCAN relaxation of a film, in VASP (13 atoms): 4,525 s on 16 vCPUs (AMD EPYC).", "r²SCAN single point of a film, in VASP, 3 runs (13 atoms): 1,077 to 5,981 s each on 16 vCPUs (AMD EPYC, Intel Xeon).", "r²SCAN bands of a film, in VASP (13 atoms): 3,092 s on 16 vCPUs (AMD EPYC).", "r²SCAN single point of a bulk crystal, in VASP (1 atoms): 61 s on 16 vCPUs (AMD EPYC).", "PBEsol bands of a film, in VASP (13 atoms): 1,676 s on 16 vCPUs (AMD EPYC).", "PBEsol single point of a bulk crystal, in VASP (1 atoms): 27 s on 16 vCPUs (AMD EPYC).", "RPBE bands of a film, in VASP (13 atoms): 2,065 s on 16 vCPUs (AMD EPYC).", "RPBE single point of a bulk crystal, in VASP (1 atoms): 32 s on 16 vCPUs (AMD EPYC).", "PBEsol relaxation of a film, in VASP, 7 runs (27 atoms): 784 to 6,038 s each on 32 vCPUs (AMD EPYC, Intel Xeon).", "PBEsol relaxation of a film, in VASP, which ended unfinished (27 atoms): 8,532 s on 32 vCPUs (Intel Xeon).", "r²SCAN relaxation of a film, in VASP (27 atoms): 19,721 s on 32 vCPUs (Intel Xeon).", "r²SCAN single point of a film, in VASP, 2 runs (27 atoms): 6,487 to 11,581 s each on 32 vCPUs (AMD EPYC, Intel Xeon).", "r²SCAN bands of a film, in VASP (27 atoms): 10,374 s on 32 vCPUs (AMD EPYC).", "r²SCAN relaxation of a molecule, in VASP, 2 runs (2 atoms): 22 to 31 s each on 16 vCPUs (AMD EPYC).", "r²SCAN single point of a molecule, in VASP (2 atoms): 42 s on 16 vCPUs (AMD EPYC).", "PBEsol bands of a film, in VASP (27 atoms): 7,498 s on 32 vCPUs (AMD EPYC).", "PBEsol single point of a film, in VASP (13 atoms): 422 s on 16 vCPUs (Intel Xeon).", "PBEsol relaxation of a molecule, in VASP, 2 runs (2 atoms): 6 to 47 s each on 16 vCPUs (AMD EPYC).", "PBEsol single point of a molecule, in VASP (2 atoms): 12 s on 16 vCPUs (AMD EPYC).", "RPBE bands of a film, in VASP (27 atoms): 7,196 s on 32 vCPUs (AMD EPYC).", "RPBE single point of a film, in VASP (13 atoms): 683 s on 16 vCPUs (AMD EPYC).", "RPBE relaxation of a molecule, in VASP, 2 runs (2 atoms): 8 to 17 s each on 16 vCPUs (AMD EPYC).", "RPBE single point of a molecule, in VASP (2 atoms): 12 s on 16 vCPUs (AMD EPYC)."]}